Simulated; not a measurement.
{"material": "amorphous SiO₂/largely crystalline HfO₂ with an oxide layer of 50% Eu and 50% Rb", "family": "dipole layers between amorphous silica and largely crystalline hafnia", "design": {"dopant": "Eu", "codopant": "Rb", "share": 50}, "added_cations_1e14_per_cm2": {"Eu": 3.63, "Rb": 3.63}, "method": "Learned potentials made this structure. NEP89 quenched the two films, and PET-MAD relaxed them, and then, with every mass set to 25 u, melted the middle of the stack at 5000 K, held it at 3200 K for 4.5 ps, cooled it to 1400 K in 9 ps and then to 100 K, and relaxed it. r²SCAN in VASP at 420 eV (PAW, Γ point, dipole correction) then relaxed it for up to 12 steps, towards 0.12 eV/Å. Atoms tagged 0 stayed where the potentials put them, and those tagged 2 moved as one body. A threshold shift is the vacuum step of a blank, which is the same stack with a layer of HfO₂, less this stack's. The learned potential is poor for open 4f shells, so it melted Y in place of Eu, and only the DFT relaxation tells the two apart. There Eu is trivalent, with its 4f electrons held in the core, so their levels are left out of the gap. Our DFT code has no PAW file of Eu, Gd or Yb with 4f in the core, so VASP calculated these cells. The undoped ones are our DFT code's.", "check_against_measurements": "This method missed its check: for six elements, differences between mean shifts were 0.32 V off, where 0.25 was allowed and predicting no change gives 0.44. That supports a large change's direction, and not its size. The other quantities are unchecked. No measured shift was compared for Eu. No measured shift was compared for Rb.", "limits": "There is no silicon channel, gate metal or fixed charge, and the layer was put at the interface by hand. The potentials have no explicit long-range electrostatics. PET-MAD's energies favour large dipoles more than r²SCAN's do, so it probably exaggerates differences between layers. The slab's free faces can set its gap. The melt's height is fixed by an assumed volume for each oxide, which the added thickness mostly repeats.", "note": "This is one small glass. Its step scatters from glass to glass by 0.6 to 1.2 V, depending on the layer, so only the mean of many is a prediction. A state's shares are of its weight inside VASP's PAW spheres, and another division would give other shares.", "zero_of_the_shifts": "The blank only adds HfO₂ to HfO₂, which should shift nothing, yet its vacuum step lies 0.26 ± 0.05 V from that of the stack with no layer, for an unknown cause. So the zero of these shifts is unsure by about that much, and those from the blank were mostly more negative than the measured ones.", "threshold_shift_of_all_cells_V": {"mean": -1.35, "standard_error": 0.097, "cells": 124, "mean_from_the_stack_with_no_layer": -1.085}, "r2SCAN": {"vacuum_step_hafnia_less_silica_eV": -1.394, "slab_gap_eV": 3.832, "highest_filled_state_shares": {"O": 0.86, "Si": 0.0, "Hf": 0.11, "Rb": 0.03, "Eu": 0.0}, "lowest_empty_state_shares": {"O": 0.15, "Si": 0.0, "Hf": 0.82, "Rb": 0.0, "Eu": 0.02}, "threshold_shift_V": -0.55, "largest_force_left_eV_per_angstrom": 0.079, "dopants": {"Eu": {"effective_coordination_number": 4.87, "oxygen_bond_angstrom": 2.249, "share_of_its_oxygens_on_Si": 0.65, "share_of_its_oxygens_on_Hf": 0.35}, "Rb": {"effective_coordination_number": 5.91, "oxygen_bond_angstrom": 2.951, "share_of_its_oxygens_on_Si": 0.4, "share_of_its_oxygens_on_Hf": 0.6}}, "Si_O_Si_bridges": 43, "oxygens_on_one_Si": 10, "O_O_bonds": 0}, "structure_from_the_learned_potentials": {"cell_angstrom": [10.5, 10.5, 30.0], "elements": "O O O O O Si Si O Si Si Si Si O O O O O O Si O O O Si O Si Si O Si Si O O O O O O Si O O O O Si O O O O Si Si Si O O O Si Si Si O O O O O O O Si O O O Si O O Si Si O O Hf Hf O Hf Hf O Hf O O O O O Hf O O O O Hf O O Hf Hf Hf Hf Hf O Hf O O Hf Hf O O O O O O O O Hf O O Hf O Hf O O O O O Hf O O Hf O O O O O Hf O O O O Hf O Hf O O O Hf O O O Rb Eu Eu O Rb Rb Eu O Eu O Rb O O O", "tags": "1110001010101101001111000100110001011100111010110101001111011100011100002121211222111211111221211111222121112222222222212111111221222111211212221111111111111111", "positions_angstrom": [[7.236, 0.661, 9.933], [0.876, 8.12, 9.328], [8.707, 0.01, 13.369], [3.056, 2.138, 5.585], [9.836, 2.84, 7.878], [6.588, 8.017, 8.835], [8.794, 9.284, 12.322], [6.633, 6.939, 7.631], [2.498, 8.212, 9.44], [5.746, 5.693, 7.143], [6.601, 1.736, 10.952], [9.728, 3.36, 6.324], [9.261, 9.793, 10.84], [0.515, 0.984, 12.524], [7.892, 8.933, 8.68], [2.869, 1.272, 11.35], [4.562, 0.267, 6.753], [6.863, 2.815, 7.818], [6.113, 7.663, 11.905], [1.432, 3.349, 11.92], [7.796, 2.397, 11.795], [6.16, 7.429, 10.3], [1.737, 2.535, 6.419], [1.404, 1.349, 7.495], [3.181, 6.99, 6.998], [0.098, 6.784, 9.847], [0.522, 5.616, 8.827], [4.098, 9.515, 7.619], [9.984, 0.932, 13.782], [3.684, 1.053, 13.896], [2.936, 9.624, 8.771], [5.341, 8.984, 8.508], [10.031, 4.957, 6.449], [9.28, 4.4, 12.631], [1.696, 6.51, 6.597], [1.327, 1.806, 11.395], [2.874, 7.865, 10.971], [2.338, 7.765, 13.462], [3.284, 7.019, 8.633], [5.412, 4.876, 8.504], [4.02, 1.603, 12.464], [0.592, 1.713, 9.978], [6.544, 6.263, 12.604], [1.871, 3.975, 7.187], [3.992, 3.288, 12.647], [6.883, 3.196, 6.223], [2.15, 6.924, 12.072], [2.482, 3.989, 12.958], [3.531, 8.483, 6.496], [2.898, 5.506, 12.462], [0.426, 2.668, 5.463], [3.913, 7.979, 13.997], [5.512, 3.273, 8.618], [0.095, 1.511, 8.451], [9.043, 6.798, 10.108], [7.264, 8.762, 12.176], [0.725, 6.489, 11.403], [2.19, 3.842, 14.521], [6.562, 4.777, 6.094], [5.499, 1.12, 11.99], [9.234, 2.326, 14.086], [8.479, 10.204, 9.469], [9.449, 0.382, 8.353], [4.343, 6.039, 6.418], [8.344, 2.953, 5.616], [8.305, 3.254, 13.103], [5.698, 2.824, 10.144], [4.81, 8.234, 12.668], [0.892, 5.282, 7.289], [4.426, 1.811, 6.376], [4.299, 2.592, 7.799], [5.72, 2.302, 5.528], [7.492, 1.788, 24.107], [0.512, 3.028, 20.405], [2.239, 0.644, 24.526], [0.527, 8.253, 20.283], [3.992, 1.795, 24.106], [7.445, 8.962, 18.911], [8.896, 0.082, 19.173], [2.236, 5.898, 24.534], [0.489, 3.048, 22.528], [9.239, 8.338, 24.476], [5.752, 6.845, 20.475], [9.138, 6.946, 20.296], [3.879, 2.946, 20.257], [5.744, 0.644, 24.53], [2.334, 9.509, 20.588], [2.524, 1.739, 17.049], [2.268, 4.252, 20.857], [7.619, 3.049, 20.368], [7.913, 4.123, 18.774], [0.487, 5.573, 22.72], [3.987, 7.048, 24.104], [2.504, 0.143, 18.778], [9.24, 9.706, 22.997], [2.981, 3.735, 16.52], [7.384, 7.89, 20.552], [5.713, 3.737, 20.741], [9.401, 5.57, 18.812], [4.4, 6.691, 14.86], [9.237, 5.896, 24.537], [0.489, 1.791, 24.107], [5.741, 9.709, 23.001], [4.391, 1.291, 19.226], [5.739, 5.9, 24.533], [2.23, 6.99, 20.69], [9.636, 8.116, 13.004], [3.534, 3.974, 18.591], [7.492, 0.323, 22.709], [5.739, 3.086, 24.481], [9.24, 3.083, 24.489], [2.238, 9.712, 22.998], [2.236, 8.339, 24.47], [0.488, 8.299, 22.517], [7.49, 7.045, 24.106], [0.488, 0.326, 22.711], [9.239, 4.455, 23.014], [7.499, 3.046, 22.528], [5.736, 8.34, 24.476], [2.015, 1.753, 20.033], [3.99, 8.3, 22.518], [7.176, 1.102, 20.181], [2.206, 5.604, 19.119], [2.321, 5.606, 16.942], [7.477, 0.586, 17.7], [5.96, 10.493, 19.016], [3.804, 6.791, 18.713], [7.494, 8.295, 22.52], [3.988, 5.572, 22.721], [9.548, 1.904, 19.653], [3.993, 0.326, 22.714], [5.739, 4.46, 23.011], [2.241, 3.085, 24.481], [0.657, 6.948, 18.721], [9.294, 4.176, 20.963], [0.296, 9.871, 18.927], [0.488, 7.047, 24.103], [4.232, 9.305, 18.61], [4.062, 7.996, 20.349], [9.238, 0.639, 24.527], [8.77, 6.166, 17.178], [7.491, 5.572, 22.72], [2.236, 4.458, 23.01], [3.991, 3.048, 22.524], [0.539, 4.259, 18.796], [0.221, 0.419, 15.083], [6.35, 0.923, 15.01], [8.791, 6.322, 12.157], [5.255, 4.824, 13.918], [5.693, 9.442, 20.854], [9.898, 8.271, 16.06], [6.052, 5.562, 17.651], [3.275, 7.677, 16.844], [3.86, 9.122, 15.118], [2.344, 0.313, 15.416], [7.034, 3.681, 13.979], [9.379, 2.865, 16.723], [4.736, 3.891, 15.801], [9.186, 9.479, 20.902], [2.099, 9.467, 17.128]]}, "structure_after_r2SCAN": {"cell_angstrom": [10.5, 10.5, 30.0], "elements": "O O O O O Si Si O Si Si Si Si O O O O O O Si O O O Si O Si Si O Si Si O O O O O O Si O O O O Si O O O O Si Si Si O O O Si Si Si O O O O O O O Si O O O Si O O Si Si O O Hf Hf O Hf Hf O Hf O O O O O Hf O O O O Hf O O Hf Hf Hf Hf Hf O Hf O O Hf Hf O O O O O O O O Hf O O Hf O Hf O O O O O Hf O O Hf O O O O O Hf O O O O Hf O Hf O O O Hf O O O Rb Eu Eu O Rb Rb Eu O Eu O Rb O O O", "tags": "1110001010101101001111000100110001011100111010110101001111011100011100002121211222111211111221211111222121112222222222212111111221222111211212221111111111111111", "positions_angstrom": [[7.25, 0.655, 9.928], [0.883, 8.118, 9.344], [8.694, -0.006, 13.342], [3.056, 2.138, 5.585], [9.836, 2.84, 7.878], [6.588, 8.017, 8.835], [8.863, 9.267, 12.307], [6.633, 6.939, 7.631], [2.503, 8.214, 9.448], [5.746, 5.693, 7.143], [6.619, 1.732, 10.942], [9.728, 3.36, 6.324], [9.286, 9.797, 10.823], [0.549, 0.91, 12.559], [7.892, 8.933, 8.68], [2.867, 1.205, 11.325], [4.562, 0.267, 6.753], [6.863, 2.815, 7.818], [6.132, 7.639, 11.896], [1.432, 3.28, 11.974], [7.81, 2.394, 11.789], [6.16, 7.435, 10.293], [1.737, 2.535, 6.419], [1.404, 1.349, 7.495], [3.181, 6.99, 6.998], [0.109, 6.776, 9.86], [0.522, 5.616, 8.827], [4.098, 9.515, 7.619], [9.981, 0.881, 13.796], [3.738, 1.07, 13.87], [2.936, 9.624, 8.771], [5.341, 8.984, 8.508], [10.031, 4.957, 6.449], [9.37, 4.351, 12.605], [1.696, 6.51, 6.597], [1.328, 1.752, 11.408], [2.898, 7.874, 10.975], [2.394, 7.75, 13.464], [3.284, 7.019, 8.633], [5.412, 4.876, 8.504], [4.037, 1.57, 12.413], [0.579, 1.696, 9.991], [6.508, 6.221, 12.58], [1.871, 3.975, 7.187], [4.006, 3.252, 12.548], [6.883, 3.196, 6.223], [2.183, 6.915, 12.07], [2.521, 3.96, 12.939], [3.531, 8.483, 6.496], [2.907, 5.483, 12.444], [0.426, 2.668, 5.463], [3.967, 8.004, 13.984], [5.512, 3.273, 8.618], [0.095, 1.511, 8.451], [9.055, 6.804, 10.128], [7.367, 8.643, 12.185], [0.767, 6.474, 11.392], [2.363, 3.847, 14.531], [6.562, 4.777, 6.094], [5.515, 1.08, 11.948], [9.267, 2.293, 14.072], [8.487, 10.199, 9.465], [9.449, 0.382, 8.353], [4.343, 6.039, 6.418], [8.344, 2.953, 5.616], [8.359, 3.237, 13.089], [5.717, 2.825, 10.14], [4.859, 8.275, 12.654], [0.892, 5.282, 7.289], [4.426, 1.811, 6.376], [4.299, 2.592, 7.799], [5.72, 2.302, 5.528], [7.661, 1.756, 24.094], [0.669, 3.003, 20.41], [2.408, 0.613, 24.513], [0.672, 8.235, 20.295], [4.16, 1.763, 24.094], [7.603, 8.968, 18.902], [9.04, 0.073, 19.18], [2.405, 5.866, 24.521], [0.658, 3.016, 22.515], [9.408, 8.306, 24.463], [5.928, 6.841, 20.481], [9.279, 6.935, 20.292], [4.035, 2.921, 20.263], [5.913, 0.612, 24.517], [2.496, 9.491, 20.599], [2.598, 1.775, 17.07], [2.423, 4.225, 20.864], [7.789, 3.009, 20.385], [8.071, 4.104, 18.816], [0.656, 5.542, 22.707], [4.156, 7.016, 24.091], [2.668, 0.127, 18.83], [9.409, 9.674, 22.984], [3.093, 3.724, 16.582], [7.546, 7.894, 20.546], [5.875, 3.686, 20.726], [9.565, 5.535, 18.843], [4.475, 6.722, 14.85], [9.406, 5.864, 24.524], [0.657, 1.759, 24.094], [5.909, 9.677, 22.988], [4.535, 1.27, 19.227], [5.908, 5.868, 24.52], [2.386, 6.981, 20.708], [9.783, 8.157, 12.985], [3.67, 3.952, 18.613], [7.66, 0.291, 22.696], [5.907, 3.055, 24.468], [9.409, 3.051, 24.476], [2.407, 9.68, 22.985], [2.405, 8.307, 24.457], [0.657, 8.268, 22.504], [7.659, 7.013, 24.093], [0.657, 0.294, 22.698], [9.408, 4.423, 23.002], [7.667, 3.014, 22.515], [5.904, 8.309, 24.463], [2.172, 1.737, 20.046], [4.159, 8.268, 22.505], [7.329, 1.07, 20.189], [2.357, 5.59, 19.159], [2.441, 5.589, 16.988], [7.607, 0.6, 17.713], [6.115, 10.484, 19.02], [3.972, 6.737, 18.77], [7.663, 8.263, 22.507], [4.157, 5.541, 22.708], [9.69, 1.884, 19.688], [4.161, 0.294, 22.701], [5.908, 4.429, 22.999], [2.41, 3.054, 24.468], [0.809, 6.926, 18.758], [9.468, 4.16, 20.956], [0.44, 9.854, 18.972], [0.656, 7.015, 24.09], [4.392, 9.278, 18.634], [4.231, 7.97, 20.365], [9.407, 0.608, 24.514], [8.938, 6.089, 17.192], [7.66, 5.54, 22.707], [2.405, 4.427, 22.997], [4.16, 3.016, 22.512], [0.696, 4.231, 18.812], [0.172, 0.372, 15.126], [6.379, 0.906, 15.04], [8.799, 6.32, 12.224], [5.24, 4.77, 13.935], [5.862, 9.42, 20.85], [10.073, 8.202, 16.116], [6.196, 5.493, 17.688], [3.424, 7.676, 16.876], [3.923, 9.162, 15.084], [2.357, 0.345, 15.409], [7.11, 3.691, 13.98], [9.385, 2.905, 16.694], [4.857, 3.834, 15.893], [9.33, 9.455, 20.897], [2.237, 9.498, 17.181]]}, "run_times": ["melt and quench of 2 cells with the learned potential PET-MAD, 64 runs (160 atoms): 1,997 to 6,272 s each on 4 vCPUs (AMD EPYC, Intel Xeon).", "r²SCAN relaxation in VASP, 124 runs (160 atoms): 859 to 5,820 s each on 16 vCPUs (AMD EPYC, Intel Xeon).", "HSE06 single point in VASP, 4 runs (160 atoms): 1,174 to 1,704 s each on 16 vCPUs (AMD EPYC).", "r²SCAN relaxation in VASP, with no result as it passed its time limit: 24,004 s on 16 vCPUs (AMD EPYC)."]}